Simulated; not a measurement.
{"formula": "GaN", "space_group": "P6_3mc", "property": "a dopant's or impurity's charge states, levels and formation energy", "of": {"defect": "interstitial Cu"}, "series": ["Guests between the atoms in GaN (P6_3mc)", "Cu between the atoms in different crystals"], "results": {"r²SCAN": {"method": {"name": "r²SCAN supercell at one k-point, searched from several starting structures in PBEsol, corrected for its size, and set against HSE06's band edges", "program": "VASP 6.6.1 for the supercells and the alignment of the band edges, and our DFT code for the host's permittivities, gap in HSE06 and competing phases, with our own scripts for the search, the relaxations and the size correction", "known_error": "As it's run here, against 10 measured levels of interstitials (all in Si or Ge), this method was 0.08 eV off on average, or 7% of the gap (18% at worst), where guessing mid-gap is 27% off. Any that it didn't find in the gap (2) count as at its edge. That passed our mark. The tests of the method as it's run here weren't blind: the calculation, and our rules for which values count, were refined after results on those cases had been seen, though nothing was fitted to them. Formation energies were checked only for 8 interstitial 3d metals in Si, and were 0.43 eV (16%) from measured ones on average, and mostly too low.", "formation_energies": "They are VASP's, all lowered by 0.06 eV, which is our DFT code's difference from it on single points at a charge of +1, each with its own elements. That is because VASP's PAW files here are lighter."}, "values": {"host_band_gap_in_HSE06_eV": 3.21, "stable_charges": [1, 0], "further_charges_may_be_stable": true, "transition_levels": [{"charges": "+1/0", "rests_on": "a hydrogen-like model with r²SCAN's band mass", "above_valence_band_eV": 3.19, "below_conduction_band_eV": 0.03, "kind": "shallow donor"}], "formation_energy_with_fermi_level_at_valence_band_top_eV": {"+1": 2.47, "0": 5.66}, "formation_energy_with_fermi_level_in_mid_gap_eV": 4.08, "growth_for_these_energies": {"favours_the_defect": "most", "chemical_potentials_from_elements_at_0_K_eV": {"Cu": -0.05}, "in_equilibrium_with": ["N₂ gas at 1000 K and 1 bar", "solid Cu₃Ga from the Materials Project"]}}, "bader_charges": {"method": "Bader's partition of r²SCAN's density in our DFT code, on VASP's structures and spins, in units of e. They are usually much smaller than formal charges.", "by_the_cell's_charge": {"+2": {"guest": 0.64, "nearest_neighbours": [{"element": "Ga", "count": 1, "mean_charge": 1.63, "in_the_perfect_crystal": 1.67}, {"element": "N", "count": 3, "mean_charge": -1.58, "in_the_perfect_crystal": -1.67}]}, "+1": {"guest": 0.47, "nearest_neighbours": [{"element": "Ga", "count": 6, "mean_charge": 1.63, "in_the_perfect_crystal": 1.67}, {"element": "N", "count": 3, "mean_charge": -1.63, "in_the_perfect_crystal": -1.67}]}}}, "second_code": {"method": "Our DFT code repeated the stable states in r²SCAN as single points on VASP's structures and spins, with its own PAW files and its own energies of the elements. It then searched each for a lower electronic state, with the spin free and the atoms held. The structures, the band edges, any change in a larger supercell and any hydrogen-like estimate are taken from the first calculation, so those aren't checked.", "formation_energy_from_the_elements_in_mid_gap": {"VASP_eV": 4.08, "dft_eV": 4.03, "difference_as_percent": -1.4}, "search_by_charge": {"+2": "It found no state more than 0.05 eV lower.", "+1": "It found no state more than 0.05 eV lower."}}}, "HSE06": {"method": {"name": "HSE06 supercell at one k-point, with the atoms relaxed from where r²SCAN left them after a search in PBEsol, and also from where the other hybrid did, and corrected for its size", "program": "Our DFT code, after the semilocal runs in VASP 6.6.1, with our own scripts for the search, the relaxations and the size correction", "known_error": "As it's run here, against 9 measured levels of interstitials (all in Si or Ge), this method was 0.13 eV off on average, or 12% of the gap (28% at worst), where guessing mid-gap is 26% off. Any that it didn't find in the gap (2) count as at its edge. That missed our pass mark, since it lacked over a fifth of the levels. It gave no value for 1 more. The tests of the method as it's run here weren't blind: the calculation, and our rules for which values count, were refined after results on those cases had been seen, though nothing was fitted to them."}, "values": {"host_band_gap_eV": 3.21, "stable_charges": [1, 0], "transition_levels": [{"charges": "+1/0", "rests_on": "a hydrogen-like model with r²SCAN's band mass", "above_valence_band_eV": 3.19, "below_conduction_band_eV": 0.03, "kind": "shallow donor"}]}}, "DD-RSH-CAM": {"method": {"name": "DD-RSH-CAM supercell at one k-point, with the atoms relaxed from where r²SCAN left them after a search in PBEsol, and also from where the other hybrid did, and corrected for its size", "program": "Our DFT code, after the semilocal runs in VASP 6.6.1, with our own scripts for the search, the relaxations and the size correction", "known_error": "As it's run here, against 9 measured levels of interstitials (all in Si or Ge), this method was 0.23 eV off on average, or 20% of the gap (54% at worst), and mostly too high, where guessing mid-gap is 26% off. Any that it didn't find in the gap (2) count as at its edge. That missed our pass mark, since it lacked over a fifth of the levels. It gave no value for 1 more. The tests of the method as it's run here weren't blind: the calculation, and our rules for which values count, were refined after results on those cases had been seen, though nothing was fitted to them."}, "values": {"host_band_gap_eV": 3.63, "stable_charges": [2, 1, 0], "transition_levels": [{"charges": "+2/+1", "above_valence_band_eV": 0.62, "below_conduction_band_eV": 3.02}, {"charges": "+1/0", "rests_on": "a hydrogen-like model with r²SCAN's band mass", "above_valence_band_eV": 3.61, "below_conduction_band_eV": 0.03, "kind": "shallow donor"}], "capture_of_a_carrier": {"charge_before": 2, "captures": "electron", "zero_phonon_line_eV": 3.02, "relaxation_energy_eV": 0.75, "mean_phonon_energy_meV": 69, "huang_rhys_factor": 11.0, "classical_barrier_to_nonradiative_capture_eV": 1.7, "emission_peak_if_radiative_eV": 2.26, "emission_width_at_300_K_eV": 0.57}}}}, "agreement": "The functionals r²SCAN, HSE06 and DD-RSH-CAM agree that this defect can turn positive (a donor level), but not on its charges: in r²SCAN and HSE06 it is stable at a charge of +1 and 0; in DD-RSH-CAM at +2, +1 and 0. A level counts here however deep it is, and needn't dope the crystal. In r²SCAN a state at a disputed charge isn't counted, so that difference may not be real. Further charges may be stable in r²SCAN. The one level that can be compared is (+1/0): r²SCAN, HSE06 and DD-RSH-CAM make it shallow by the same hydrogen-like model, and differ by under 1% of the gap. These results aren't independent: the hybrids start from r²SCAN's structures and spins, or from each other's, and try no other charge, and r²SCAN takes HSE06's band edges.", "formation_energy_from_the_elements_in_mid_gap": {"about": "The guest comes from its element at 0 K, and any atom that it replaces returns to its own, so no compound limits their chemical potentials. The Fermi level is in the middle of HSE06's gap, and each method has its own lowest charge there. The elements have r²SCAN's structures and magnetic orders in each method, but for weak moments and moves worth under 0.05 eV, and any change that r²SCAN found in a larger supercell is added in each. Unless it's noted otherwise, the r²SCAN and rev-vdW-DF2 values are VASP's, shifted by our DFT code's difference from it on single points in r²SCAN. The HSE06 value comes from the same code and supercells as its levels, with no dispersion forces. The rev-vdW-DF2 value comes from single points in VASP on r²SCAN's structures and spins, at each charge within 0.5 eV of the lowest in r²SCAN. HSE06's and rev-vdW-DF2's formation energies haven't been checked against measurements.", "r²SCAN": {"program": "VASP, shifted towards our DFT code", "charge": 1, "energy_eV": 4.03}, "HSE06": {"program": "our DFT code", "charge": 1, "energy_eV": 3.91, "by_charge_with_fermi_level_at_valence_band_top_eV": {"+1": 2.3}}, "rev-vdW-DF2": {"program": "VASP, shifted towards our DFT code", "charge": 1, "energy_eV": 4.04}, "agreement": {"on_the_sign": "they agree", "spread_eV": 0.13, "spread_as_percent_of_the_mean_size": 3}}, "explaining_quantities": {"about": "These are for the first supercell, and the charges that came out stable, except those whose energy is only an estimate. Each functional relaxes from the last one's structure, and stops once it's predicted to gain under 8 meV more (16 in r²SCAN, after its first step), so distances may be a few hundredths of an Å off its own minimum, or still the last one's. One k-point can split bonds that should be equal, by as much as 6% for a soft centre in a narrow gap, and so a splitting of that size doesn't show a real distortion. A guest's move off its site may be false too. Orbitals are Kohn–Sham ones at the supercell's one k-point, which misses the band edges, and count from that functional's own valence-band top with no correction for the cell's charge, so they aren't transition levels. The nearest atoms needn't all be bonded.", "host_band_edges_on_r²SCAN's_structure_with_the_mean_potentials_aligned": {"r²SCAN": {"valence_band_top_eV": 0.0, "conduction_band_bottom_eV": 2.33}, "HSE06": {"valence_band_top_eV": -0.56, "conduction_band_bottom_eV": 2.65}}, "host_static_permittivity_in_r²SCAN_principal_values": [9.6, 9.6, 10.6], "r²SCAN": {"moments_and_shares": "within VASP's atomic spheres", "by_charge": {"+2": {"is_settled": false, "nearest_atoms_Å": {"N": [1.96, 1.97, 1.97], "Ga": [2.39, 2.4, 2.4, 2.4, 2.4, 2.41]}, "largest_move_of_a_host_atom_Å": 0.17, "the_cell's_moment_μB": 1, "moment_on_the_guest_μB": 0.26, "highest_filled_orbital": {"eV": -0.23, "percent_on_the_guest": 2}, "lowest_empty_orbital": {"eV": 0.0, "percent_on_the_guest": 31}}, "+1": {"nearest_atoms_Å": {"N": [1.99, 1.99, 1.99], "Ga": [2.36, 2.37, 2.37, 2.38, 2.38, 2.38]}, "largest_move_of_a_host_atom_Å": 0.14, "the_cell's_moment_μB": 0, "highest_filled_orbital": {"eV": 0.14, "percent_on_the_guest": 43}, "lowest_empty_orbital": {"eV": 3.2, "percent_on_the_guest": 4}}}}, "HSE06": {"moments_and_shares": "Hirshfeld's and Voronoi's, in our DFT code", "by_charge": {"+1": {"nearest_atoms_Å": {"N": [1.99, 1.99, 1.99], "Ga": [2.37, 2.37, 2.38, 2.38, 2.38, 2.39]}, "largest_move_of_a_host_atom_Å": 0.14, "the_cell's_moment_μB": 0, "highest_filled_orbital": {"eV": -0.06, "percent_on_the_guest": 21}, "lowest_empty_orbital": {"eV": 4.11, "percent_on_the_guest": 2}}}}, "DD-RSH-CAM": {"moments_and_shares": "Hirshfeld's and Voronoi's, in our DFT code", "by_charge": {"+2": {"nearest_atoms_Å": {"N": [1.97, 2.02, 2.04, 2.39], "Ga": [2.33, 2.33, 2.34]}, "largest_move_of_a_host_atom_Å": 0.23, "the_cell's_moment_μB": 1, "moment_on_the_guest_μB": 0.77, "highest_filled_orbital": {"eV": -0.32, "percent_on_the_guest": 0}, "lowest_empty_orbital": {"eV": 3.48, "percent_on_the_guest": 68}}, "+1": {"nearest_atoms_Å": {"N": [2.0, 2.01, 2.01], "Ga": [2.35, 2.36, 2.36, 2.4, 2.4, 2.4]}, "largest_move_of_a_host_atom_Å": 0.13, "the_cell's_moment_μB": 0, "highest_filled_orbital": {"eV": -0.19, "percent_on_the_guest": 7}, "lowest_empty_orbital": {"eV": 4.65, "percent_on_the_guest": 2}}}}}, "structure": {"host": {"relaxed_in": "r²SCAN", "relaxed_by": "our DFT code", "cell": {"a": 3.184, "c": 5.184}, "sites": [["Ga", "2b", "1/3", "2/3", 0], ["N", "2b", "1/3", "2/3", 0.3768]], "starting_structure": "a calculated one from the Materials Project"}, "defect_in_r²SCAN": {"supercell_vectors_Å": [[9.552, 0.0, 0.0], [4.776, 8.272, 0.0], [0.0, 0.0, 10.369]], "the_16_nearest_atoms_from_the_guest_by_charge_Å": {"+2, not settled": [["N", -1.61, -0.93, 0.63], ["N", -0.01, 1.86, 0.63], ["N", 1.61, -0.94, 0.63], ["Ga", 1.69, 0.97, 1.38], ["Ga", -1.66, -0.96, -1.44], ["Ga", 0.0, 1.92, -1.44], ["Ga", 1.67, -0.97, -1.44], ["Ga", -1.71, 0.97, 1.38], ["Ga", -0.01, -1.98, 1.38], ["N", 1.59, 0.92, -1.97], ["N", -1.6, 0.92, -1.97], ["N", 0.0, -1.85, -1.97], ["N", 3.2, 1.84, 0.63], ["N", 1.6, 0.92, 3.27], ["N", -1.6, 0.92, 3.27], ["N", -3.21, 1.84, 0.62]], "+1": [["N", 0.0, 1.89, 0.63], ["N", -1.63, -0.95, 0.64], ["N", 1.63, -0.95, 0.63], ["Ga", 1.68, 0.97, 1.35], ["Ga", -1.69, 0.97, 1.35], ["Ga", 0.0, -1.95, 1.35], ["Ga", -1.65, -0.95, -1.42], ["Ga", 1.66, -0.95, -1.42], ["Ga", 0.0, 1.91, -1.42], ["N", -1.6, 0.93, -1.99], ["N", 0.0, -1.85, -1.99], ["N", 1.6, 0.93, -1.99], ["N", -1.6, 0.92, 3.25], ["N", 0.0, -1.85, 3.25], ["N", 1.6, 0.92, 3.25], ["N", 3.2, 1.85, 0.62]]}}}, "notes": {"on all the methods": ["Charges from +3 to −1 were calculated, in a supercell of 72 atoms whose images lie 9.6 Å apart. There, at one mean-value k-point, away from Γ, VASP relaxed 28 defect structures with PBEsol, and then, with r²SCAN, the best at each charge that the defect held. A relaxation stops, often at its first step in the second functional, once it is predicted to gain under 4 meV more in the first or 8 meV in the second (16 after its first step), and that gain is counted. One that runs out of steps may have up to 50 meV left. The size correction (after Kumagai and Oba) uses a static permittivity of 9.6 to 10.6 by axis. Of the structures in PBEsol, 16 began from random places, at charges of +2 and +1. Where PBEsol left other forms near the best there, the lowest few were relaxed in r²SCAN too. That stage found no clearly lower state that is counted.", "With r²SCAN, VASP also ran the states that are stable or nearly so in a larger supercell, of 140 atoms whose images lie 12.2 Å apart, but at a charge of +2, a carrier that was held in the first cell didn't stay localised there by our test, which can be too strict. So they all keep the first cell's energies, of which that state's is less sure than usual.", "Only its likeliest places and some random ones were calculated, so a lower one may have been missed.", "A guest that takes a host atom's site, and leaves that atom between the others, can count as this defect too, but the search often misses such forms. The values aren't compared with those of the two as separate defects, which may cost less.", "Only the nearest neighbours are listed, so longer bonds may be left out.", "Every value leaves out spin–orbit coupling, which in r²SCAN hardly changes the host's gap.", "The host was relaxed with its symmetry kept. On a coarser k-mesh that both codes took, VASP's gap with the supercell's PAW files differs from our DFT code's in HSE06 by −0.009 eV (−0.3%), and in DD-RSH-CAM by −0.003 eV (−0.1%).", "DD-RSH-CAM's share of exact exchange comes from the electronic permittivity in r²SCAN, and wasn't made self-consistent. Fitted to the screening in the random-phase approximation on r²SCAN's bands, its inverse range is 1.44 Å⁻¹.", "The search can still miss a lower structure. In 91 settled defects of a random sample, twelve further random starting structures at each charge that they held lowered the least energy at some Fermi level by over 0.1 eV in 11, in r²SCAN's first supercell. The median of those falls was 0.4 eV (17% of the gap), and the largest 1.9 eV. Counting unstable charges too, 27 of 424 states fell by over 0.1 eV. This record's values include no such further random structures.", "To scale any error here, 0.1 eV is 3.1% of this crystal's gap in HSE06. The tests and other runs of ours that the methods' notes cite mostly used earlier builds of the programs."], "on r²SCAN": ["Aligned by the mean electrostatic potential, HSE06's valence-band top lies 0.56 eV below r²SCAN's, and its conduction-band bottom 0.32 eV above r²SCAN's, whose gap is 2.33 eV with the supercell's settings. Unless it is said below, a deep level stays put while those edges move, so its depth changes by that edge's shift.", "The level (+1/0) is shallow: no deeper state of its electron was found by a search that began in PBEsol, and a hydrogen-like model with a calculated band mass of 0.19 free-electron masses binds it by roughly 0.026 eV. It isn't clear whether one of its orbitals shifts with a band edge from r²SCAN to HSE06, which leaves its level (+2/+1) unsettled.", "At a charge of +1, it has 3 N at 1.99 Å and 6 Ga at 2.37 Å. At a charge of +2, with one unpaired electron, it has 3 N at 1.97 Å and 1 Ga at 2.39 Å.", "From its element at 0 K, whatever else that would form, it costs 0.05 eV less.", "Where Cu has a partly filled d or f shell, its levels are less sure, since r²SCAN misplaces such a shell.", "The energy at a charge of +2 turns on whether one of its orbitals shifts with a band edge from r²SCAN to HSE06, so neither that nor its levels are settled. Whether a charge more positive than +1 is stable isn't known, since that turns on an energy that this method can't give.", "These numbers aren't settled, and are only for information. With the Fermi level at the valence-band top, the formation energy came out at 2.32 eV at a charge of +2. Counted from the valence-band top, the runs put the level (+2/+1) at 0.15 eV.", "N₂ is taken as no richer than at 1000 K and 1 bar, and all else is at 0 K.", "HSE06 often makes so wide a gap too narrow, by a few tenths of an eV or, in the widest, by over 2 eV, so levels may lie further from one edge or both than is given, and one just inside the true gap may be missed. The edges' error also passes into the formation energies of charged states, and of those with a shallow or localised carrier.", "The chemical potentials rest on energies at 0 K in r²SCAN, by our DFT code, of the elements, the host and any competing phases, each relaxed within its symmetry and searched for lower magnetic states in small cells. Those phases were picked from lists of known and predicted crystals by earlier calculations and learned potentials' estimates, so one may have been missed. Unmeasured cells that seem to be only the host with a little of the guest weren't counted.", "The potentials depend on a compound of which our lists have no measured structure. If it isn't really so stable, the defect would usually cost less."], "on HSE06": ["Our DFT code then relaxed the perfect cell and four of the defect's structures in HSE06, on the same lattice. The perfect cell's atoms hardly moved. The valence-band top and the gap of 3.21 eV are HSE06's by our DFT code for the crystal's own cell, whose atoms were relaxed likewise, but on a k-mesh and with its symmetry kept. That hardly changed the gap.", "At each structure's end our DFT code searched for a lower electronic state, with the net spin free. The atoms were held in that search, so it can miss a state that is lower only once they have moved. For the states that count it found none more than 0.03 eV lower.", "At a charge of +2 the defect was also relaxed from the structure and spin that it has in DD-RSH-CAM, which gave no clearly lower state that it holds tightly.", "As the Fermi level rises through the gap, the defect's charge goes from +1 to 0. (+1/0) is shallow: no deeper state of its electron was found, and a hydrogen-like model with a calculated band mass of 0.19 free-electron masses binds it by roughly 0.026 eV. No negative state was found to be stable in the gap.", "Counting from the valence-band top, the study from r²SCAN's energies, in the same gap, has (+2/+1) at 0.15 eV; (+1/0) shallow, about 0.026 eV from the conduction-band bottom by a hydrogen-like model. Not all of that study's levels are settled.", "At a charge of +1, it has 3 N at 1.99 Å and 6 Ga at 2.38 Å.", "In HSE06 some of the charge is in a band at a charge of 0, so that state is left out.", "The defect's own relaxation in HSE06 gained 0.06 eV at +2 and 0.01 eV at +1.", "Where Cu has a partly filled d or f shell, its levels are less sure, since its starting structures and spins come from semilocal functionals, and a hybrid too can misplace such a shell.", "These further numbers aren't settled. A state at a charge of 0 isn't counted, since some of the charge is in a band. If it is counted, then by HSE06's own states, at +2, +1 and 0, (+1/0) lies 0.59 eV inside the conduction band. The energy of so spread an electron depends on the cell. At its one k-point, the perfect crystal's lowest empty level lies 1.03 eV above the conduction-band bottom, and the electron gains up to 0.16 eV by exchange with itself.", "A shallow level's depth isn't the hybrid's own, since the model takes the mass and permittivity that the study in r²SCAN used. HSE06 often makes so wide a gap too narrow, by a few tenths of an eV or, in the widest, by over 2 eV, so levels may lie further from one edge or both than is given, and one just inside the true gap may be missed."], "on DD-RSH-CAM": ["Our DFT code then relaxed the perfect cell and four of the defect's structures in DD-RSH-CAM, on the same lattice. The perfect cell's atoms hardly moved. The valence-band top and the gap of 3.63 eV are DD-RSH-CAM's by our DFT code for the crystal's own cell, whose atoms were relaxed likewise, but on a k-mesh and with its symmetry kept. That hardly changed the gap. DD-RSH-CAM's share of exact exchange falls from 100% at short range to 18% at long range, which is the inverse of the crystal's electronic permittivity, and is half way between at 0.3 Å.", "At each structure's end our DFT code searched for a lower electronic state, with the net spin free. The atoms were held in that search, so it can miss a state that is lower only once they have moved. For the states that count it found none more than 0.03 eV lower.", "At a charge of +2 the defect was also relaxed from the structure and spin that it has in HSE06, which gave no clearly lower state that it holds tightly.", "As the Fermi level rises through the gap, the defect's charge goes from +2 to +1, then 0. (+2/+1) lies 0.62 eV above the valence-band top and 3.02 eV below the conduction-band bottom. (+1/0) is shallow: no deeper state of its electron was found, and a hydrogen-like model with a calculated band mass of 0.19 free-electron masses binds it by roughly 0.026 eV. No negative state was found to be stable in the gap.", "Counting from the valence-band top, the study from r²SCAN's energies, in HSE06's gap of 3.2 eV, has (+2/+1) at 0.15 eV; (+1/0) shallow, about 0.026 eV from the conduction-band bottom by a hydrogen-like model. That puts (+2/+1) 3.07 eV below HSE06's conduction-band bottom. Not all of that study's levels are settled.", "At a charge of +1, it has 3 N at 2.01 Å and 6 Ga at 2.35 to 2.40 Å. At a charge of +2, with one unpaired electron and 76% of the atoms' spin on one Cu, it has 4 N at 1.97 to 2.39 Å and 3 Ga at 2.34 Å.", "In DD-RSH-CAM some of the charge is in a band at a charge of 0, so that state is left out.", "The defect's own relaxation in DD-RSH-CAM gained 0.30 eV at +2 and 0.04 eV at +1.", "At a charge of +2 the defect can capture an electron from the conduction-band bottom, which frees 3.02 eV. The atoms then move, by 2.5 amu^½ Å in mass-weighted distance, and give 0.75 eV to phonons, so the emission peaks at 2.26 eV. Of that relaxation, 0.18 eV is the correction for the cell's size, mostly for the ions' polarisation beyond it. The motion and its forces are only those within the cell. By the forces that set off that motion, the phonons' mean energy is 69 meV, and so the Huang–Rhys factor is 11. That makes the band 0.54 eV wide at half its height in the cold, and 0.57 eV at 300 K. The two states' parabolas cross 1.7 eV up, which is the classical barrier to capture without light. Any error in DD-RSH-CAM's gap passes into these energies. Stiff modes rule the phonons' mean energy, so the Huang–Rhys factor is a lower bound. This isn't the light of a transition within Cu's own d or f shells, which wasn't calculated. This hybrid's light, as it's calculated here, wasn't checked against measurement. In r²SCAN a carrier at a charge of +2 didn't stay localised in the larger supercell. The hybrid wasn't run there, so the first cell's small size may be what holds its own, and this capture's numbers are less sure.", "Where Cu has a partly filled d or f shell, its levels are less sure, since its starting structures and spins come from semilocal functionals, and a hybrid too can misplace such a shell.", "These further numbers aren't settled. A state at a charge of 0 isn't counted, since some of the charge is in a band. If it is counted, then by DD-RSH-CAM's own states, at +2, +1 and 0, (+1/0) lies 0.50 eV inside the conduction band. The energy of so spread an electron depends on the cell. At its one k-point, the perfect crystal's lowest empty level lies 1.14 eV above the conduction-band bottom, and the electron gains up to 0.35 eV by exchange with itself.", "A shallow level's depth isn't the hybrid's own, since the model takes the mass and permittivity that the study in r²SCAN used."]}, "run_times": ["HSE06 single point, with a search for lower states, in our DFT code (72 atoms): 183 s on 8 vCPUs (AMD EPYC).", "HSE06 relaxation, with a search for lower states, in our DFT code (72 atoms): 93 s on 8 vCPUs (AMD EPYC).", "HSE06 band edges of the host in our DFT code (4 atoms): 6 s on 16 vCPUs (AMD EPYC).", "HSE06 relaxation of the host's own cell in our DFT code (4 atoms): 14 s on 8 vCPUs (Intel Xeon).", "HSE06 band edges of the host in our DFT code (4 atoms): 13 s on 8 vCPUs (AMD EPYC).", "HSE06 relaxation, with a search for lower states, in our DFT code, 4 runs (73 atoms): 19 to 26 s each on one H200.", "DD-RSH-CAM single point, with a search for lower states, in our DFT code (72 atoms): 326 s on 8 vCPUs (AMD EPYC).", "DD-RSH-CAM relaxation, with a search for lower states, in our DFT code (72 atoms): 157 s on 8 vCPUs (AMD EPYC).", "DD-RSH-CAM band edges of the host in our DFT code (4 atoms): 7 s on 16 vCPUs (AMD EPYC).", "DD-RSH-CAM relaxation of the host's own cell in our DFT code (4 atoms): 15 s on 8 vCPUs (AMD EPYC).", "DD-RSH-CAM band edges of the host in our DFT code (4 atoms): 21 s on 8 vCPUs (Intel Xeon).", "DD-RSH-CAM relaxation, with a search for lower states, in our DFT code, 4 runs (73 atoms): 22 to 54 s each on one H200.", "DD-RSH-CAM single point, with a search for lower states, in our DFT code (73 atoms): 18 s on one H200.", "HSE06 single point of a reference in our DFT code (1 atoms): 15 s on 8 vCPUs (AMD EPYC).", "r²SCAN single point, with a search for lower states, in our DFT code, 3 runs (72 to 73 atoms): 39 to 91 s each on 8 vCPUs (AMD EPYC, Intel Xeon).", "r²SCAN single point of a reference in our DFT code (1 atoms): 4 s on 8 vCPUs (AMD EPYC)."]}